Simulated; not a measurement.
{"material": "amorphous Hf₀.₇Si₀.₃O₁.₄₅N₀.₃₆ on GaN", "family": "amorphous insulators on GaN and silicon carbide", "design": {"channel": "GaN", "host": "Hf", "guest": "Si", "share": 0.3, "nitrogen": 0.2}, "what": "one periodic stack of amorphous Hf₀.₇Si₀.₃O₁.₄₅N₀.₃₆ and GaN(0001), with two interfaces", "formula": "Ga120Hf28H18N136O65Si12", "method": "Quenched from the melt with the learned potential PET-MAD, and partly relaxed in r²SCAN with the channel's inner planes held. The barriers use this stack's line-up, HSE06 edges for the channel, and dielectric-dependent PBE0 edges for the vibrating glass. The channel is two mirrored halves, whose backs are capped with hydrogen and face each other across a gap.", "check_against_measurements": {"summary": "Barriers for holes were compared with 18 photoemission values from three groups, mostly of simple oxides on GaN. A change of insulator within one group's values was 0.63 eV off, against 1.03 eV for predicting no change, but among the metal oxides alone it was hardly better than predicting no change. Barriers for electrons failed the same check (1.6 eV off, no better than no change), and oxynitrides, the interface's own dipole and the other properties are unchecked.", "properties": {"barrier for holes": {"bar": "missed, with an error in a change of 0.63 eV, where 0.5 was allowed and predicting no change gives 1.03", "least_change_taken_as_resolved": "0.65 eV"}}, "failed": {"barrier for electrons": "an error in a change of 1.63 eV, against a bar of 0.50 and 1.60 for predicting no change"}}, "known_limit": "Against 12 measured cases on GaN and SiC, ten of this method's conduction edges were within about 0.8 eV, as often high as low. MgO's was about 3 eV too low, and that of an oxide of Al and Ti 1.5 eV too high. So a change in the barrier for electrons between insulators was no better than predicting none.", "caveats": ["By our own rule, a cell is partly crystallised if its cations' strongest Bragg peak is over half a perfect crystal's. Glassy ones have 0.15 to 0.4 of it, and some lie between.", "The hybrid's gaps of these glasses can miss those of real films by about 2 eV either way. Silica's is 9.9 eV against a measured 8.9 (Afanas'ev and Stesmans, 2000), and MgO's barriers on GaN are 2.3 eV for holes and 0.1 for electrons, against a measured 1.2 and 2.8 (Supardan and colleagues, 2019)."], "against_photoemission": "This very pair wasn't compared. In the check's HfO₂ on GaN, the barrier for holes is 0.31 eV above the median of 2 series of measurements (whose values span 1.3 eV). Nitrogen moves the valence edge, and this design may miss by another amount.", "quench_ps": 13.8, "partly_crystallised": false, "strongest_bragg_peak_of_the_cations": 0.221, "barriers_ev": {"electrons": 3.075, "holes": -0.96}, "r2scan_gap_at_one_k_point_ev": 0.574, "largest_force_left_ev_angstrom": 0.3, "structure_from_learned_potential": {"lattice_angstrom": [[9.567, 5.524, 0.0], [-9.567, 5.524, 0.0], [0.0, 0.0, 46.445]], "sites_fractional": [["Ga", 0.9963, 0.4996, 0.6054], ["Ga", 0.1625, 0.8307, 0.6022], ["Ga", 0.9954, 0.0028, 0.6062], ["Ga", 0.159, 0.3324, 0.6049], ["Ga", 0.3302, 0.6661, 0.607], ["Ga", 0.3298, 0.1678, 0.5963], ["Ga", 0.4985, 0.5012, 0.6108], ["Ga", 0.6652, 0.834, 0.5971], ["Ga", 0.4962, 0.0022, 0.6019], ["Ga", 0.6679, 0.3377, 0.6011], ["Ga", 0.8348, 0.6698, 0.6028], ["Ga", 0.824, 0.1645, 0.6016], ["N", 0.1654, 0.6643, 0.5908], ["N", 0.3281, 0.9993, 0.5888], ["N", 0.1617, 0.1666, 0.5901], ["N", 0.3327, 0.5008, 0.5926], ["N", 0.4961, 0.8327, 0.5908], ["N", 0.498, 0.3373, 0.5912], ["N", 0.6632, 0.6645, 0.5916], ["N", 0.8316, 0.0004, 0.5889], ["N", 0.6602, 0.1677, 0.5884], ["N", 0.8336, 0.5044, 0.5889], ["N", 0.9986, 0.8383, 0.5903], ["N", 0.993, 0.3328, 0.59], ["Ga", 0.1664, 0.6651, 0.5485], ["Ga", 0.3324, 0.9987, 0.5466], ["Ga", 0.1639, 0.1668, 0.5475], ["Ga", 0.3338, 0.5003, 0.5498], ["Ga", 0.4975, 0.8322, 0.5475], ["Ga", 0.5013, 0.3362, 0.5477], ["Ga", 0.6657, 0.664, 0.548], ["Ga", 0.8349, 0.0012, 0.5469], ["Ga", 0.6663, 0.167, 0.5469], ["Ga", 0.8349, 0.501, 0.5475], ["Ga", 0.9998, 0.8344, 0.5481], ["Ga", 0.9997, 0.3344, 0.5482], ["N", 0.0, 0.5, 0.5344], ["N", 0.1667, 0.8333, 0.5344], ["N", 0.0, 0.0, 0.5344], ["N", 0.1667, 0.3333, 0.5344], ["N", 0.3333, 0.6667, 0.5344], ["N", 0.3333, 0.1667, 0.5344], ["N", 0.5, 0.5, 0.5344], ["N", 0.6667, 0.8333, 0.5344], ["N", 0.5, 0.0, 0.5344], ["N", 0.6667, 0.3333, 0.5344], ["N", 0.8333, 0.6667, 0.5344], ["N", 0.8333, 0.1667, 0.5344], ["Ga", 0.0, 0.5, 0.4923], ["Ga", 0.1667, 0.8333, 0.4923], ["Ga", 0.0, 0.0, 0.4923], ["Ga", 0.1667, 0.3333, 0.4923], ["Ga", 0.3333, 0.6667, 0.4923], ["Ga", 0.3333, 0.1667, 0.4923], ["Ga", 0.5, 0.5, 0.4923], ["Ga", 0.6667, 0.8333, 0.4923], ["Ga", 0.5, 0.0, 0.4923], ["Ga", 0.6667, 0.3333, 0.4923], ["Ga", 0.8333, 0.6667, 0.4923], ["Ga", 0.8333, 0.1667, 0.4923], ["N", 0.1667, 0.6667, 0.4785], ["N", 0.3333, 1.0, 0.4785], ["N", 0.1667, 0.1667, 0.4785], ["N", 0.3333, 0.5, 0.4785], ["N", 0.5, 0.8333, 0.4785], ["N", 0.5, 0.3333, 0.4785], ["N", 0.6667, 0.6667, 0.4785], ["N", 0.8333, 1.0, 0.4785], ["N", 0.6667, 0.1667, 0.4785], ["N", 0.8333, 0.5, 0.4785], ["N", 0.0, 0.8333, 0.4785], ["N", 1.0, 0.3333, 0.4785], ["Ga", 0.1667, 0.6667, 0.4363], ["Ga", 0.3333, 1.0, 0.4363], ["Ga", 0.1667, 0.1667, 0.4363], ["Ga", 0.3333, 0.5, 0.4363], ["Ga", 0.5, 0.8333, 0.4363], ["Ga", 0.5, 0.3333, 0.4363], ["Ga", 0.6667, 0.6667, 0.4363], ["Ga", 0.8333, 1.0, 0.4363], ["Ga", 0.6667, 0.1667, 0.4363], ["Ga", 0.8333, 0.5, 0.4363], ["Ga", 0.0, 0.8333, 0.4363], ["Ga", 1.0, 0.3333, 0.4363], ["N", 0.0, 0.5, 0.4226], ["N", 0.1667, 0.8333, 0.4226], ["N", 0.0, 0.0, 0.4226], ["N", 0.1667, 0.3333, 0.4226], ["N", 0.3333, 0.6667, 0.4226], ["N", 0.3333, 0.1667, 0.4226], ["N", 0.5, 0.5, 0.4226], ["N", 0.6667, 0.8333, 0.4226], ["N", 0.5, 0.0, 0.4226], ["N", 0.6667, 0.3333, 0.4226], ["N", 0.8333, 0.6667, 0.4226], ["N", 0.8333, 0.1667, 0.4226], ["Ga", 0.0, 0.5, 0.3804], ["Ga", 0.1667, 0.8333, 0.3804], ["Ga", 0.0, 0.0, 0.3804], ["Ga", 0.1667, 0.3333, 0.3804], ["Ga", 0.3333, 0.6667, 0.3804], ["Ga", 0.3333, 0.1667, 0.3804], ["Ga", 0.5, 0.5, 0.3804], ["Ga", 0.6667, 0.8333, 0.3804], ["Ga", 0.5, 0.0, 0.3804], ["Ga", 0.6667, 0.3333, 0.3804], ["Ga", 0.8333, 0.6667, 0.3804], ["Ga", 0.8333, 0.1667, 0.3804], ["N", 0.1667, 0.6667, 0.3666], ["N", 0.3333, 1.0, 0.3666], ["N", 0.1667, 0.1667, 0.3666], ["N", 0.3333, 0.5, 0.3666], ["N", 0.5, 0.8333, 0.3666], ["N", 0.5, 0.3333, 0.3666], ["N", 0.6667, 0.6667, 0.3666], ["N", 0.8333, 1.0, 0.3666], ["N", 0.6667, 0.1667, 0.3666], ["N", 0.8333, 0.5, 0.3666], ["N", 0.0, 0.8333, 0.3666], ["N", 1.0, 0.3333, 0.3666], ["H", 0.3333, 1.0, 0.3447], ["H", 0.1667, 0.1667, 0.3447], ["H", 0.3333, 0.5, 0.3447], ["H", 0.5, 0.8333, 0.3447], ["H", 0.6667, 0.6667, 0.3447], ["H", 0.6667, 0.1667, 0.3447], ["H", 0.8333, 0.5, 0.3447], ["H", 0.0, 0.8333, 0.3447], ["H", 1.0, 0.3333, 0.3447], ["Ga", 0.0093, 0.5039, 0.9982], ["Ga", 0.1727, 0.8265, 0.9971], ["Ga", 0.0022, 0.9933, 0.0029], ["Ga", 0.1671, 0.3315, 0.0017], ["Ga", 0.3375, 0.6601, 0.9973], ["Ga", 0.3366, 0.1701, 0.0001], ["Ga", 0.5087, 0.5046, 0.003], ["Ga", 0.6691, 0.834, 0.0011], ["Ga", 0.5013, 0.9987, 0.0014], ["Ga", 0.671, 0.3322, 0.0073], ["Ga", 0.8348, 0.6673, 0.9981], ["Ga", 0.84, 0.1637, 0.0012], ["N", 0.173, 0.6662, 0.0142], ["N", 0.3335, 0.0008, 0.0128], ["N", 0.1693, 0.1649, 0.0146], ["N", 0.3362, 0.494, 0.0145], ["N", 0.5006, 0.8317, 0.0137], ["N", 0.5044, 0.333, 0.0148], ["N", 0.6739, 0.6704, 0.0148], ["N", 0.8358, 0.997, 0.0153], ["N", 0.6729, 0.1655, 0.0141], ["N", 0.838, 0.5012, 0.0123], ["N", 0.0055, 0.8272, 0.0131], ["N", 0.0021, 0.3347, 0.0135], ["Ga", 0.1683, 0.6674, 0.0553], ["Ga", 0.3319, 0.9991, 0.0554], ["Ga", 0.1672, 0.1667, 0.0565], ["Ga", 0.3331, 0.5002, 0.0562], ["Ga", 0.499, 0.8317, 0.0557], ["Ga", 0.4988, 0.333, 0.0572], ["Ga", 0.6686, 0.668, 0.0564], ["Ga", 0.8333, 0.9991, 0.0568], ["Ga", 0.6674, 0.1648, 0.057], ["Ga", 0.8366, 0.5029, 0.056], ["Ga", 0.0015, 0.8319, 0.0555], ["Ga", 0.0006, 0.3345, 0.0559], ["N", 0.0, 0.5, 0.0697], ["N", 0.1667, 0.8333, 0.0697], ["N", 0.0, 0.0, 0.0697], ["N", 0.1667, 0.3333, 0.0697], ["N", 0.3333, 0.6667, 0.0697], ["N", 0.3333, 0.1667, 0.0697], ["N", 0.5, 0.5, 0.0697], ["N", 0.6667, 0.8333, 0.0697], ["N", 0.5, 0.0, 0.0697], ["N", 0.6667, 0.3333, 0.0697], ["N", 0.8333, 0.6667, 0.0697], ["N", 0.8333, 0.1667, 0.0697], ["Ga", 0.0, 0.5, 0.1118], ["Ga", 0.1667, 0.8333, 0.1118], ["Ga", 0.0, 0.0, 0.1118], ["Ga", 0.1667, 0.3333, 0.1118], ["Ga", 0.3333, 0.6667, 0.1118], ["Ga", 0.3333, 0.1667, 0.1118], ["Ga", 0.5, 0.5, 0.1118], ["Ga", 0.6667, 0.8333, 0.1118], ["Ga", 0.5, 0.0, 0.1118], ["Ga", 0.6667, 0.3333, 0.1118], ["Ga", 0.8333, 0.6667, 0.1118], ["Ga", 0.8333, 0.1667, 0.1118], ["N", 0.1667, 0.6667, 0.1256], ["N", 0.3333, 1.0, 0.1256], ["N", 0.1667, 0.1667, 0.1256], ["N", 0.3333, 0.5, 0.1256], ["N", 0.5, 0.8333, 0.1256], ["N", 0.5, 0.3333, 0.1256], ["N", 0.6667, 0.6667, 0.1256], ["N", 0.8333, 1.0, 0.1256], ["N", 0.6667, 0.1667, 0.1256], ["N", 0.8333, 0.5, 0.1256], ["N", 0.0, 0.8333, 0.1256], ["N", 1.0, 0.3333, 0.1256], ["Ga", 0.1667, 0.6667, 0.1678], ["Ga", 0.3333, 1.0, 0.1678], ["Ga", 0.1667, 0.1667, 0.1678], ["Ga", 0.3333, 0.5, 0.1678], ["Ga", 0.5, 0.8333, 0.1678], ["Ga", 0.5, 0.3333, 0.1678], ["Ga", 0.6667, 0.6667, 0.1678], ["Ga", 0.8333, 1.0, 0.1678], ["Ga", 0.6667, 0.1667, 0.1678], ["Ga", 0.8333, 0.5, 0.1678], ["Ga", 0.0, 0.8333, 0.1678], ["Ga", 1.0, 0.3333, 0.1678], ["N", 0.0, 0.5, 0.1815], ["N", 0.1667, 0.8333, 0.1815], ["N", 0.0, 0.0, 0.1815], ["N", 0.1667, 0.3333, 0.1815], ["N", 0.3333, 0.6667, 0.1815], ["N", 0.3333, 0.1667, 0.1815], ["N", 0.5, 0.5, 0.1815], ["N", 0.6667, 0.8333, 0.1815], ["N", 0.5, 0.0, 0.1815], ["N", 0.6667, 0.3333, 0.1815], ["N", 0.8333, 0.6667, 0.1815], ["N", 0.8333, 0.1667, 0.1815], ["Ga", 0.0, 0.5, 0.2237], ["Ga", 0.1667, 0.8333, 0.2237], ["Ga", 0.0, 0.0, 0.2237], ["Ga", 0.1667, 0.3333, 0.2237], ["Ga", 0.3333, 0.6667, 0.2237], ["Ga", 0.3333, 0.1667, 0.2237], ["Ga", 0.5, 0.5, 0.2237], ["Ga", 0.6667, 0.8333, 0.2237], ["Ga", 0.5, 0.0, 0.2237], ["Ga", 0.6667, 0.3333, 0.2237], ["Ga", 0.8333, 0.6667, 0.2237], ["Ga", 0.8333, 0.1667, 0.2237], ["N", 0.1667, 0.6667, 0.2375], ["N", 0.3333, 1.0, 0.2375], ["N", 0.1667, 0.1667, 0.2375], ["N", 0.3333, 0.5, 0.2375], ["N", 0.5, 0.8333, 0.2375], ["N", 0.5, 0.3333, 0.2375], ["N", 0.6667, 0.6667, 0.2375], ["N", 0.8333, 1.0, 0.2375], ["N", 0.6667, 0.1667, 0.2375], ["N", 0.8333, 0.5, 0.2375], ["N", 0.0, 0.8333, 0.2375], ["N", 1.0, 0.3333, 0.2375], ["H", 0.3333, 1.0, 0.2594], ["H", 0.1667, 0.1667, 0.2594], ["H", 0.3333, 0.5, 0.2594], ["H", 0.5, 0.8333, 0.2594], ["H", 0.6667, 0.6667, 0.2594], ["H", 0.6667, 0.1667, 0.2594], ["H", 0.8333, 0.5, 0.2594], ["H", 0.0, 0.8333, 0.2594], ["H", 1.0, 0.3333, 0.2594], ["N", 0.9764, 0.0024, 0.6466], ["O", 0.6982, 0.3558, 0.6407], ["O", 0.7961, 0.6466, 0.7989], ["O", 0.4814, 0.3373, 0.7352], ["O", 0.7435, 0.1195, 0.9104], ["O", 0.4559, 0.1527, 0.9053], ["Hf", 0.2972, 0.4608, 0.6666], ["O", 0.5254, 0.5142, 0.9636], ["N", 0.5471, 0.3022, 0.7924], ["O", 0.1864, 0.6256, 0.911], ["Hf", 0.0404, 0.5636, 0.8779], ["N", 0.2023, 0.724, 0.7024], ["Hf", 0.1221, 0.8696, 0.8583], ["O", 0.0535, 0.8699, 0.8186], ["O", 0.9793, 0.1135, 0.7032], ["Hf", 0.6308, 0.6613, 0.8108], ["Hf", 0.8192, 0.385, 0.7185], ["O", 0.4775, 0.0091, 0.6408], ["Hf", 0.356, 0.0223, 0.9367], ["Hf", 0.3997, 0.7528, 0.8846], ["Hf", 0.6494, 0.6883, 0.9323], ["O", 0.5677, 0.5483, 0.7691], ["O", 0.9141, 0.9945, 0.7546], ["O", 0.4851, 0.4887, 0.8309], ["O", 0.0404, 0.748, 0.8968], ["O", 0.8158, 0.2406, 0.6879], ["O", 0.968, 0.5028, 0.6446], ["N", 0.9668, 0.8541, 0.7072], ["O", 0.0143, 0.4935, 0.7316], ["Hf", 0.4974, 0.6837, 0.7504], ["O", 0.3255, 0.0485, 0.8537], ["N", 0.185, 0.8126, 0.955], ["N", 0.1304, 0.3198, 0.6446], ["O", 0.8652, 0.4226, 0.8949], ["O", 0.4966, 0.8171, 0.8475], ["O", 0.7585, 0.1074, 0.784], ["Si", 0.9987, 0.1374, 0.9505], ["Hf", 0.0946, 0.0088, 0.7853], ["Hf", 0.3467, 0.7276, 0.8186], ["O", 0.685, 0.8302, 0.7816], ["N", 0.3186, 0.6239, 0.9584], ["O", 0.4392, 0.6523, 0.7948], ["Hf", 0.3199, 0.8426, 0.6685], ["O", 0.8342, 0.7999, 0.9111], ["Si", 0.4719, 0.1587, 0.8706], ["O", 0.6602, 0.8358, 0.9611], ["O", 0.0357, 0.314, 0.8005], ["O", 0.5115, 0.9878, 0.6929], ["Hf", 0.0392, 0.1993, 0.8334], ["Hf", 0.3964, 0.4301, 0.8696], ["O", 0.1332, 0.5913, 0.809], ["Hf", 0.976, 0.6675, 0.8021], ["Si", 0.0145, 0.4289, 0.8167], ["Hf", 0.3488, 0.1704, 0.7117], ["O", 0.331, 0.3191, 0.6905], ["N", 0.7745, 0.4981, 0.6898], ["Hf", 0.8021, 0.2386, 0.8758], ["N", 0.3663, 0.9923, 0.7393], ["Hf", 0.1462, 0.848, 0.7242], ["O", 0.6124, 0.1617, 0.8596], ["N", 0.2978, 0.0624, 0.793], ["Hf", 0.6159, 0.961, 0.9325], ["Si", 0.3019, 0.9377, 0.7743], ["O", 0.1861, 0.4697, 0.6974], ["Hf", 0.3543, 0.3747, 0.9414], ["Si", 0.1752, 0.5742, 0.72], ["Si", 0.5857, 0.4128, 0.7633], ["Si", 0.1257, 0.1061, 0.899], ["Hf", 0.6328, 0.1624, 0.6664], ["N", 0.0025, 0.381, 0.8521], ["O", 0.1682, 0.0093, 0.92], ["O", 0.735, 0.7697, 0.8464], ["O", 0.8294, 0.6853, 0.9585], ["O", 0.2348, 0.9815, 0.6864], ["O", 0.3312, 0.6792, 0.6476], ["O", 0.3617, 0.2048, 0.9597], ["N", 0.4999, 0.5052, 0.6508], ["O", 0.4956, 0.5046, 0.9109], ["O", 0.2641, 0.2649, 0.9042], ["Hf", 0.9542, 0.1724, 0.6649], ["O", 0.0015, 0.9982, 0.9628], ["O", 0.1539, 0.0658, 0.7368], ["O", 0.1641, 0.8311, 0.642], ["O", 0.9827, 0.6533, 0.8459], ["O", 0.7806, 0.1256, 0.6401], ["O", 0.3836, 0.8744, 0.7916], ["O", 0.6503, 0.1641, 0.7378], ["O", 0.2298, 0.2782, 0.8506], ["O", 0.5162, 0.0348, 0.9623], ["O", 0.1469, 0.2828, 0.9606], ["O", 0.8563, 0.6632, 0.6433], ["Si", 0.8063, 0.9924, 0.7818], ["O", 0.8542, 0.0954, 0.8588], ["Hf", 0.7068, 0.2667, 0.7814], ["Hf", 0.004, 0.8115, 0.9333], ["N", 0.6055, 0.811, 0.9042], ["O", 0.4241, 0.9061, 0.9147], ["O", 0.0022, 0.1238, 0.916], ["O", 0.0294, 0.5314, 0.9594], ["O", 0.8626, 0.1404, 0.9623], ["Hf", 0.8072, 0.9051, 0.8757], ["Hf", 0.015, 0.8625, 0.6648], ["Hf", 0.5587, 0.4662, 0.6905], ["O", 0.1845, 0.2015, 0.8014], ["O", 0.4847, 0.3022, 0.8591], ["O", 0.2427, 0.7608, 0.8594], ["O", 0.3231, 0.5588, 0.8714], ["N", 0.7432, 0.428, 0.7537], ["N", 0.1191, 0.816, 0.7679], ["Hf", 0.3704, 0.2333, 0.8185], ["O", 0.5226, 0.2383, 0.6866], ["N", 0.0415, 0.0037, 0.8706], ["Si", 0.9904, 0.0029, 0.7235], ["O", 0.5492, 0.8791, 0.7387], ["Si", 0.1851, 0.6442, 0.9461], ["Si", 0.8303, 0.506, 0.6559], ["Si", 0.5248, 0.0046, 0.7291], ["O", 0.2956, 0.6132, 0.7439], ["O", 0.8739, 0.4271, 0.8041], ["O", 0.5332, 0.603, 0.7128], ["O", 0.9238, 0.0202, 0.8069]]}, "structure_after_r2scan": {"lattice_angstrom": [[9.567, 5.524, 0.0], [-9.567, 5.524, 0.0], [0.0, 0.0, 46.445]], "sites_fractional": [["Ga", 0.9956, 0.4995, 0.6057], ["Ga", 0.1614, 0.8306, 0.6027], ["Ga", 0.9951, 0.003, 0.6068], ["Ga", 0.1587, 0.3327, 0.6055], ["Ga", 0.3295, 0.6666, 0.6076], ["Ga", 0.3301, 0.1675, 0.5976], ["Ga", 0.4964, 0.5007, 0.6109], ["Ga", 0.6658, 0.8348, 0.5985], ["Ga", 0.4968, 0.0026, 0.6025], ["Ga", 0.6675, 0.3375, 0.6014], ["Ga", 0.8343, 0.6697, 0.6032], ["Ga", 0.8238, 0.1646, 0.6024], ["N", 0.1646, 0.6644, 0.5909], ["N", 0.328, 0.999, 0.589], ["N", 0.1624, 0.1669, 0.5904], ["N", 0.3316, 0.5015, 0.5923], ["N", 0.4966, 0.8331, 0.5909], ["N", 0.4978, 0.3368, 0.591], ["N", 0.6634, 0.6652, 0.5916], ["N", 0.8314, 0.001, 0.589], ["N", 0.6604, 0.1679, 0.5885], ["N", 0.8333, 0.5045, 0.5888], ["N", 0.9979, 0.8379, 0.5902], ["N", 0.9922, 0.3328, 0.5901], ["Ga", 0.1663, 0.6651, 0.5489], ["Ga", 0.3324, 0.9988, 0.5471], ["Ga", 0.1642, 0.1668, 0.5481], ["Ga", 0.3335, 0.5005, 0.5502], ["Ga", 0.4977, 0.8322, 0.5481], ["Ga", 0.501, 0.3359, 0.5482], ["Ga", 0.6658, 0.6644, 0.5486], ["Ga", 0.8346, 0.0011, 0.5474], ["Ga", 0.6664, 0.167, 0.5474], ["Ga", 0.8349, 0.5011, 0.5478], ["Ga", 0.9996, 0.8344, 0.5485], ["Ga", 0.9995, 0.3343, 0.5486], ["N", 0.0, 0.5, 0.5344], ["N", 0.1667, 0.8333, 0.5344], ["N", 0.0, 0.0, 0.5344], ["N", 0.1667, 0.3333, 0.5344], ["N", 0.3333, 0.6667, 0.5344], ["N", 0.3333, 0.1667, 0.5344], ["N", 0.5, 0.5, 0.5344], ["N", 0.6667, 0.8333, 0.5344], ["N", 0.5, 0.0, 0.5344], ["N", 0.6667, 0.3333, 0.5344], ["N", 0.8333, 0.6667, 0.5344], ["N", 0.8333, 0.1667, 0.5344], ["Ga", 0.0, 0.5, 0.4923], ["Ga", 0.1667, 0.8333, 0.4923], ["Ga", 0.0, 0.0, 0.4923], ["Ga", 0.1667, 0.3333, 0.4923], ["Ga", 0.3333, 0.6667, 0.4923], ["Ga", 0.3333, 0.1667, 0.4923], ["Ga", 0.5, 0.5, 0.4923], ["Ga", 0.6667, 0.8333, 0.4923], ["Ga", 0.5, 0.0, 0.4923], ["Ga", 0.6667, 0.3333, 0.4923], ["Ga", 0.8333, 0.6667, 0.4923], ["Ga", 0.8333, 0.1667, 0.4923], ["N", 0.1667, 0.6667, 0.4785], ["N", 0.3333, 1.0, 0.4785], ["N", 0.1667, 0.1667, 0.4785], ["N", 0.3333, 0.5, 0.4785], ["N", 0.5, 0.8333, 0.4785], ["N", 0.5, 0.3333, 0.4785], ["N", 0.6667, 0.6667, 0.4785], ["N", 0.8333, 1.0, 0.4785], ["N", 0.6667, 0.1667, 0.4785], ["N", 0.8333, 0.5, 0.4785], ["N", 0.0, 0.8333, 0.4785], ["N", 1.0, 0.3333, 0.4785], ["Ga", 0.1667, 0.6667, 0.4363], ["Ga", 0.3333, 1.0, 0.4363], ["Ga", 0.1667, 0.1667, 0.4363], ["Ga", 0.3333, 0.5, 0.4363], ["Ga", 0.5, 0.8333, 0.4363], ["Ga", 0.5, 0.3333, 0.4363], ["Ga", 0.6667, 0.6667, 0.4363], ["Ga", 0.8333, 1.0, 0.4363], ["Ga", 0.6667, 0.1667, 0.4363], ["Ga", 0.8333, 0.5, 0.4363], ["Ga", 0.0, 0.8333, 0.4363], ["Ga", 1.0, 0.3333, 0.4363], ["N", 0.0, 0.5, 0.4226], ["N", 0.1667, 0.8333, 0.4226], ["N", 0.0, 0.0, 0.4226], ["N", 0.1667, 0.3333, 0.4226], ["N", 0.3333, 0.6667, 0.4226], ["N", 0.3333, 0.1667, 0.4226], ["N", 0.5, 0.5, 0.4226], ["N", 0.6667, 0.8333, 0.4226], ["N", 0.5, 0.0, 0.4226], ["N", 0.6667, 0.3333, 0.4226], ["N", 0.8333, 0.6667, 0.4226], ["N", 0.8333, 0.1667, 0.4226], ["Ga", 0.0, 0.5, 0.3804], ["Ga", 0.1667, 0.8333, 0.3804], ["Ga", 0.0, 0.0, 0.3804], ["Ga", 0.1667, 0.3333, 0.3804], ["Ga", 0.3333, 0.6667, 0.3804], ["Ga", 0.3333, 0.1667, 0.3804], ["Ga", 0.5, 0.5, 0.3804], ["Ga", 0.6667, 0.8333, 0.3804], ["Ga", 0.5, 0.0, 0.3804], ["Ga", 0.6667, 0.3333, 0.3804], ["Ga", 0.8333, 0.6667, 0.3804], ["Ga", 0.8333, 0.1667, 0.3804], ["N", 0.1667, 0.6667, 0.3666], ["N", 0.3333, 1.0, 0.3666], ["N", 0.1667, 0.1667, 0.3666], ["N", 0.3333, 0.5, 0.3666], ["N", 0.5, 0.8333, 0.3666], ["N", 0.5, 0.3333, 0.3666], ["N", 0.6667, 0.6667, 0.3666], ["N", 0.8333, 1.0, 0.3666], ["N", 0.6667, 0.1667, 0.3666], ["N", 0.8333, 0.5, 0.3666], ["N", 0.0, 0.8333, 0.3666], ["N", 1.0, 0.3333, 0.3666], ["H", 0.3333, 1.0, 0.3447], ["H", 0.1667, 0.1667, 0.3447], ["H", 0.3333, 0.5, 0.3447], ["H", 0.5, 0.8333, 0.3447], ["H", 0.6667, 0.6667, 0.3447], ["H", 0.6667, 0.1667, 0.3447], ["H", 0.8333, 0.5, 0.3447], ["H", 0.0, 0.8333, 0.3447], ["H", 1.0, 0.3333, 0.3447], ["Ga", 0.0125, 0.5048, 0.999], ["Ga", 0.1683, 0.8279, 0.9975], ["Ga", 0.0005, 0.996, 0.0023], ["Ga", 0.1713, 0.3323, 0.999], ["Ga", 0.3406, 0.6736, 0.9967], ["Ga", 0.3351, 0.1647, 0.002], ["Ga", 0.5017, 0.5013, 0.0], ["Ga", 0.6684, 0.8322, 0.0004], ["Ga", 0.4998, 0.9988, 0.0007], ["Ga", 0.6701, 0.3335, 0.0066], ["Ga", 0.8326, 0.6664, 0.998], ["Ga", 0.8423, 0.1674, 0.0009], ["N", 0.1729, 0.6698, 0.0147], ["N", 0.3326, 0.9971, 0.0141], ["N", 0.1688, 0.1656, 0.0146], ["N", 0.3348, 0.5004, 0.0127], ["N", 0.5057, 0.8368, 0.0144], ["N", 0.5032, 0.3343, 0.0145], ["N", 0.6682, 0.665, 0.0139], ["N", 0.8342, 0.9975, 0.0149], ["N", 0.6727, 0.1671, 0.0135], ["N", 0.8389, 0.5014, 0.0124], ["N", 0.0017, 0.8292, 0.0132], ["N", 0.0068, 0.336, 0.0138], ["Ga", 0.1686, 0.668, 0.0554], ["Ga", 0.332, 0.9981, 0.0557], ["Ga", 0.1666, 0.1672, 0.0562], ["Ga", 0.3326, 0.5007, 0.0549], ["Ga", 0.4998, 0.8325, 0.0556], ["Ga", 0.4991, 0.334, 0.0568], ["Ga", 0.6671, 0.6668, 0.0556], ["Ga", 0.8327, 0.9989, 0.0563], ["Ga", 0.6673, 0.1647, 0.0564], ["Ga", 0.8367, 0.5028, 0.0557], ["Ga", 0.0011, 0.8324, 0.0553], ["Ga", 0.0021, 0.3348, 0.0555], ["N", 0.0, 0.5, 0.0697], ["N", 0.1667, 0.8333, 0.0697], ["N", 0.0, 0.0, 0.0697], ["N", 0.1667, 0.3333, 0.0697], ["N", 0.3333, 0.6667, 0.0697], ["N", 0.3333, 0.1667, 0.0697], ["N", 0.5, 0.5, 0.0697], ["N", 0.6667, 0.8333, 0.0697], ["N", 0.5, 0.0, 0.0697], ["N", 0.6667, 0.3333, 0.0697], ["N", 0.8333, 0.6667, 0.0697], ["N", 0.8333, 0.1667, 0.0697], ["Ga", 0.0, 0.5, 0.1118], ["Ga", 0.1667, 0.8333, 0.1118], ["Ga", 0.0, 0.0, 0.1118], ["Ga", 0.1667, 0.3333, 0.1118], ["Ga", 0.3333, 0.6667, 0.1118], ["Ga", 0.3333, 0.1667, 0.1118], ["Ga", 0.5, 0.5, 0.1118], ["Ga", 0.6667, 0.8333, 0.1118], ["Ga", 0.5, 0.0, 0.1118], ["Ga", 0.6667, 0.3333, 0.1118], ["Ga", 0.8333, 0.6667, 0.1118], ["Ga", 0.8333, 0.1667, 0.1118], ["N", 0.1667, 0.6667, 0.1256], ["N", 0.3333, 1.0, 0.1256], ["N", 0.1667, 0.1667, 0.1256], ["N", 0.3333, 0.5, 0.1256], ["N", 0.5, 0.8333, 0.1256], ["N", 0.5, 0.3333, 0.1256], ["N", 0.6667, 0.6667, 0.1256], ["N", 0.8333, 1.0, 0.1256], ["N", 0.6667, 0.1667, 0.1256], ["N", 0.8333, 0.5, 0.1256], ["N", 0.0, 0.8333, 0.1256], ["N", 1.0, 0.3333, 0.1256], ["Ga", 0.1667, 0.6667, 0.1678], ["Ga", 0.3333, 1.0, 0.1678], ["Ga", 0.1667, 0.1667, 0.1678], ["Ga", 0.3333, 0.5, 0.1678], ["Ga", 0.5, 0.8333, 0.1678], ["Ga", 0.5, 0.3333, 0.1678], ["Ga", 0.6667, 0.6667, 0.1678], ["Ga", 0.8333, 1.0, 0.1678], ["Ga", 0.6667, 0.1667, 0.1678], ["Ga", 0.8333, 0.5, 0.1678], ["Ga", 0.0, 0.8333, 0.1678], ["Ga", 1.0, 0.3333, 0.1678], ["N", 0.0, 0.5, 0.1815], ["N", 0.1667, 0.8333, 0.1815], ["N", 0.0, 0.0, 0.1815], ["N", 0.1667, 0.3333, 0.1815], ["N", 0.3333, 0.6667, 0.1815], ["N", 0.3333, 0.1667, 0.1815], ["N", 0.5, 0.5, 0.1815], ["N", 0.6667, 0.8333, 0.1815], ["N", 0.5, 0.0, 0.1815], ["N", 0.6667, 0.3333, 0.1815], ["N", 0.8333, 0.6667, 0.1815], ["N", 0.8333, 0.1667, 0.1815], ["Ga", 0.0, 0.5, 0.2237], ["Ga", 0.1667, 0.8333, 0.2237], ["Ga", 0.0, 0.0, 0.2237], ["Ga", 0.1667, 0.3333, 0.2237], ["Ga", 0.3333, 0.6667, 0.2237], ["Ga", 0.3333, 0.1667, 0.2237], ["Ga", 0.5, 0.5, 0.2237], ["Ga", 0.6667, 0.8333, 0.2237], ["Ga", 0.5, 0.0, 0.2237], ["Ga", 0.6667, 0.3333, 0.2237], ["Ga", 0.8333, 0.6667, 0.2237], ["Ga", 0.8333, 0.1667, 0.2237], ["N", 0.1667, 0.6667, 0.2375], ["N", 0.3333, 1.0, 0.2375], ["N", 0.1667, 0.1667, 0.2375], ["N", 0.3333, 0.5, 0.2375], ["N", 0.5, 0.8333, 0.2375], ["N", 0.5, 0.3333, 0.2375], ["N", 0.6667, 0.6667, 0.2375], ["N", 0.8333, 1.0, 0.2375], ["N", 0.6667, 0.1667, 0.2375], ["N", 0.8333, 0.5, 0.2375], ["N", 0.0, 0.8333, 0.2375], ["N", 1.0, 0.3333, 0.2375], ["H", 0.3333, 1.0, 0.2594], ["H", 0.1667, 0.1667, 0.2594], ["H", 0.3333, 0.5, 0.2594], ["H", 0.5, 0.8333, 0.2594], ["H", 0.6667, 0.6667, 0.2594], ["H", 0.6667, 0.1667, 0.2594], ["H", 0.8333, 0.5, 0.2594], ["H", 0.0, 0.8333, 0.2594], ["H", 1.0, 0.3333, 0.2594], ["N", 0.9734, 0.0029, 0.6468], ["O", 0.6966, 0.3559, 0.6406], ["O", 0.7819, 0.643, 0.7999], ["O", 0.4858, 0.3446, 0.7326], ["O", 0.7244, 0.0535, 0.9086], ["O", 0.4406, 0.1905, 0.9106], ["Hf", 0.295, 0.4608, 0.6676], ["O", 0.4989, 0.4901, 0.9604], ["N", 0.534, 0.2966, 0.7889], ["O", 0.1783, 0.6308, 0.9116], ["Hf", 0.0172, 0.5492, 0.8797], ["N", 0.202, 0.7289, 0.703], ["Hf", 0.0992, 0.8562, 0.8607], ["O", 0.0365, 0.8569, 0.8204], ["O", 0.9798, 0.1163, 0.7035], ["Hf", 0.6222, 0.6643, 0.8115], ["Hf", 0.8197, 0.3878, 0.719], ["O", 0.4779, 0.0126, 0.6409], ["Hf", 0.3378, 0.006, 0.9363], ["Hf", 0.3722, 0.7437, 0.8832], ["Hf", 0.6295, 0.6652, 0.93], ["O", 0.5609, 0.5482, 0.7682], ["O", 0.9039, 0.9911, 0.7542], ["O", 0.485, 0.4837, 0.8302], ["O", 0.0211, 0.7426, 0.899], ["O", 0.814, 0.242, 0.6879], ["O", 0.9658, 0.5028, 0.6446], ["N", 0.9631, 0.8553, 0.7075], ["O", 0.013, 0.5003, 0.7319], ["Hf", 0.4919, 0.6835, 0.7508], ["O", 0.301, 0.0059, 0.8691], ["N", 0.1648, 0.8172, 0.9554], ["N", 0.1282, 0.3218, 0.6447], ["O", 0.8589, 0.4001, 0.9014], ["O", 0.472, 0.8155, 0.847], ["O", 0.7429, 0.0988, 0.7831], ["Si", 0.0065, 0.1485, 0.95], ["Hf", 0.0797, 0.9955, 0.7869], ["Hf", 0.3247, 0.7138, 0.8179], ["O", 0.6732, 0.8243, 0.7803], ["N", 0.3511, 0.7053, 0.9577], ["O", 0.4281, 0.6449, 0.7955], ["Hf", 0.3165, 0.8457, 0.6693], ["O", 0.8148, 0.8008, 0.9114], ["Si", 0.4453, 0.1496, 0.8752], ["O", 0.6543, 0.8195, 0.9608], ["O", 0.0074, 0.3035, 0.8011], ["O", 0.5023, 0.989, 0.6936], ["Hf", 0.0207, 0.1885, 0.8322], ["Hf", 0.383, 0.4269, 0.8672], ["O", 0.1093, 0.578, 0.8091], ["Hf", 0.9583, 0.6573, 0.8045], ["Si", 0.9889, 0.4177, 0.8185], ["Hf", 0.3422, 0.1699, 0.7118], ["O", 0.324, 0.3192, 0.6905], ["N", 0.7714, 0.4958, 0.6897], ["Hf", 0.7882, 0.2208, 0.8805], ["N", 0.3608, 0.9984, 0.7413], ["Hf", 0.1399, 0.8477, 0.7258], ["O", 0.595, 0.1617, 0.8694], ["N", 0.285, 0.0528, 0.7987], ["Hf", 0.5741, 0.9147, 0.9342], ["Si", 0.2935, 0.9381, 0.7766], ["O", 0.1777, 0.4718, 0.697], ["Hf", 0.3778, 0.3217, 0.9337], ["Si", 0.1731, 0.5776, 0.7202], ["Si", 0.5848, 0.4174, 0.7618], ["Si", 0.1092, 0.1039, 0.8974], ["Hf", 0.6272, 0.1625, 0.6677], ["N", 0.9784, 0.373, 0.8539], ["O", 0.1571, 0.017, 0.9201], ["O", 0.7094, 0.7743, 0.8478], ["O", 0.8229, 0.6771, 0.9588], ["O", 0.2303, 0.981, 0.6865], ["O", 0.3297, 0.684, 0.6475], ["O", 0.3606, 0.1741, 0.9628], ["N", 0.4964, 0.5065, 0.6505], ["O", 0.5059, 0.479, 0.9063], ["O", 0.2459, 0.2648, 0.8997], ["Hf", 0.9518, 0.1779, 0.666], ["O", 0.9935, 0.0002, 0.9623], ["O", 0.1495, 0.0647, 0.737], ["O", 0.1619, 0.8343, 0.6419], ["O", 0.9516, 0.6353, 0.8486], ["O", 0.7789, 0.1242, 0.6403], ["O", 0.3706, 0.8642, 0.7914], ["O", 0.6447, 0.166, 0.7367], ["O", 0.2181, 0.2874, 0.8456], ["O", 0.5028, 0.0239, 0.9616], ["O", 0.1655, 0.2808, 0.9592], ["O", 0.8547, 0.6628, 0.6433], ["Si", 0.7944, 0.987, 0.7809], ["O", 0.8351, 0.091, 0.8568], ["Hf", 0.6955, 0.2632, 0.7806], ["Hf", 0.9849, 0.8187, 0.9335], ["N", 0.5602, 0.7673, 0.9051], ["O", 0.4117, 0.9129, 0.9113], ["O", 0.9963, 0.1323, 0.9156], ["O", 0.0527, 0.5322, 0.9611], ["O", 0.8814, 0.166, 0.9628], ["Hf", 0.7775, 0.9085, 0.878], ["Hf", 0.0145, 0.8656, 0.6657], ["Hf", 0.5569, 0.4675, 0.6911], ["O", 0.1638, 0.1943, 0.7972], ["O", 0.4376, 0.2638, 0.8552], ["O", 0.2091, 0.7334, 0.8581], ["O", 0.307, 0.5506, 0.8702], ["N", 0.7428, 0.4315, 0.7535], ["N", 0.1113, 0.8176, 0.7691], ["Hf", 0.3579, 0.2484, 0.8135], ["O", 0.5117, 0.2366, 0.6848], ["N", 0.0204, 0.0009, 0.8698], ["Si", 0.9863, 0.0036, 0.724], ["O", 0.5404, 0.8787, 0.7387], ["Si", 0.1899, 0.6653, 0.9462], ["Si", 0.8277, 0.5056, 0.656], ["Si", 0.516, 0.0049, 0.73], ["O", 0.2907, 0.6108, 0.7441], ["O", 0.8482, 0.4169, 0.8064], ["O", 0.5249, 0.6037, 0.7118], ["O", 0.9069, 0.0074, 0.8066]]}, "definitions": "The barrier for holes is the channel's valence edge less the insulator's, and that for electrons is the insulator's conduction edge less the channel's. By our own rule, the glass's valence edge passes over one filled level for every 20 anions, which in oxides usually puts it 0.2 to 0.7 eV under the highest, and with nitrogen can put it further. Its conduction edge passes over up to as many empty levels that are spread over fewer than ten atoms.", "run_times": ["r²SCAN and HSE06 on the channel's crystal (4 atoms): 11 s on 16 vCPUs (Intel Xeon).", "melt, quench and vibrations of the glass with PET-MAD, 6 runs (104 atoms): 2,120 to 2,513 s each on 4 vCPUs (AMD EPYC).", "r²SCAN relaxation of the glass in the DFT code, 6 runs (104 atoms): 270 to 1,382 s each on 16 vCPUs (Intel Xeon).", "levels of the glass in the DFT code, once with HSE06 and twice with dielectric-dependent PBE0, 6 runs (104 atoms): 652 to 1,276 s each on 16 vCPUs (Intel Xeon).", "melt and quench of the insulator on the channel with PET-MAD, 10 runs (289 atoms): 601 to 1,875 s each on 16 vCPUs (AMD EPYC, Intel Xeon).", "r²SCAN relaxation of the stack in the DFT code, 10 runs (379 atoms): 541 to 1,577 s each on 16 vCPUs (Intel Xeon)."]}